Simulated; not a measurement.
{"formula": "C9H18N2O2", "space_group": "P-1", "property": "refractive index and optical absorption", "method": {"name": "r²SCAN+rVV10 by independent particles, moved to HSE06's gap, without excitons, local fields, phonons or spin–orbit coupling", "program": "dft", "known_error": "In our tests on three crystals of molecules or rare-gas atoms the refractive index was 6 to 9% too high, partly because their relaxed cells are denser than the measured ones."}, "notes": ["Local fields, which are strong in a molecule or a molecular ion, would lower the index most along its bonds, and can halve the birefringence, though they hardly changed a carbonate's.", "The onsets rest on HSE06's gap, which is too narrow in such crystals, and leave out excitons, which lower a real edge and so take back much of that error, or reverse it. In our two tests, that gap lay 0.3 and 0.4 eV above the measured edge of absorption.", "Coordinates of k are in the reciprocal axes of the conventional cell.", "The remaining notes are on the crystal's structure and ground state.", "In a crystal of molecules, the gap in r²SCAN+rVV10 was typically 35 to 45% narrower than by G₀W₀ in our tests."], "values": {"refractive_index_at_long_wavelengths": 1.59, "electronic_permittivity": 2.54, "refractive_index_at_589_nm": 1.61, "refractive_index_at_589_nm_by_polarisation": {"at 46° from c": 1.52, "at 47° from c": 1.63, "at 22° from b": 1.67}, "birefringence_at_long_wavelengths": 0.139, "birefringence_at_589_nm": 0.148, "abbe_number": 54, "onset_of_direct_absorption_at_1_per_μm_eV": 5.76, "onset_above_band_gap_eV": 0.08, "onset_of_direct_absorption_at_10_per_μm_eV": 6.2, "direct_absorption_at_589_nm_per_μm": 0, "efficiency_of_an_ideal_solar_cell_0.5_μm_thick_by_direct_absorption_percent": 0.0}, "structure": {"cell": {"a": 4.855, "b": 8.549, "c": 11.921, "alpha": 91.11, "beta": 93.38, "gamma": 91.57}, "sites": [["C", "2i", 0.0556, 0.3888, 0.294], ["C", "2i", 0.0707, 0.1082, 0.3576], ["C", "2i", 0.0934, 0.6614, 0.9089], ["C", "2i", 0.104, 0.7467, 0.6553], ["C", "2i", 0.1491, 0.3566, 0.1756], ["C", "2i", 0.203, 0.6954, 0.5416], ["C", "2i", 0.3091, 0.8515, 0.051], ["C", "2i", 0.3066, 0.2106, 0.8202], ["C", "2i", 0.4366, 0.2428, 0.7096], ["H", "2i", 0.0298, 0.1157, 0.055], ["H", "2i", 0.0709, 0.5071, 0.7078], ["H", "2i", 0.0455, 0.9861, 0.6045], ["H", "2i", 0.0271, 0.6605, 0.4841], ["H", "2i", 0.1387, 0.0646, 0.2774], ["H", "2i", 0.1267, 0.2824, 0.8293], ["H", "2i", 0.2383, 0.4178, 0.3497], ["H", "2i", 0.2549, 0.1349, 0.4129], ["H", "2i", 0.2721, 0.4567, 0.1489], ["H", "2i", 0.2791, 0.2547, 0.173], ["H", "2i", 0.2414, 0.0878, 0.8241], ["H", "2i", 0.2859, 0.7771, 0.7117], ["H", "2i", 0.29, 0.2154, 0.6385], ["H", "2i", 0.3158, 0.7902, 0.5026], ["H", "2i", 0.3377, 0.5952, 0.5489], ["H", "2i", 0.3824, 0.8285, 0.2988], ["H", "2i", 0.5009, 0.3659, 0.7052], ["H", "2i", 0.5046, 0.6454, 0.0448], ["O", "2i", 0.2555, 0.5551, 0.9256], ["O", "2i", 0.2868, 0.9831, 0.0945], ["N", "2i", 0.1183, 0.8031, 0.9639], ["N", "2i", 0.5032, 0.7521, 0.0838]], "relaxed_in": "r²SCAN+rVV10", "starting_structure": "a measured one from the Crystallography Open Database"}, "ground_state": {"method": "r²SCAN+rVV10", "program": "dft", "energy_above_hull_meV_per_atom": 70, "magnetic_order": "none"}, "notes_on_the_results": {"notes": ["Every transition is moved up by 1.07 eV, which makes the least direct gap 5.76 eV, as in HSE06. The band gap in HSE06 is 5.68 eV, and without phonons nothing is absorbed between the two.", "The transition across r²SCAN+rVV10's least direct gap, at a point near k = (0.49, 0.44, −0.38), is weak: its Kane energy 2|p|²/m is 0.16 eV, as a mean over polarisations. The first transition at that point whose mean Kane energy is 1 eV or more lies 0.69 eV higher.", "Some polarisation reaches 1 per μm at 5.76 eV, and each has done so by 6.76 eV. But they don't all reach it at once until 7.31 eV.", "Up to 13 eV, the mean ε₂, smoothed by 0.1 eV, has peaks of 1.5 at 6.9 eV and 1.3 at 9.0 eV.", "The remaining notes are on the crystal's structure and ground state.", "Its volume ends 6% smaller than in the measured structure from which it began. The calculation leaves out thermal and zero-point expansion."]}, "run_times": {"this_property": ["HSE06 single point with band energies (62 atoms, 12 k-points, bands at 5 k-points): 26 s on 16 vCPUs (AMD EPYC).", "r²SCAN+rVV10 single point with independent-particle optics (62 atoms, 36 k-points, 18-point k-mesh for the optics, 208 bands, k·p interpolation between the k-points): 30 s on 16 vCPUs (AMD EPYC).", "r²SCAN+rVV10 single point with independent-particle optics (62 atoms, 36 k-points, 1 k-point for the optics, 93 empty bands): 27 s on 16 vCPUs (AMD EPYC).", "Together these used 22 vCPU-minutes."]}}